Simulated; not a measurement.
{"formula": "KAgH2", "space_group": "I-42d", "property": "effective masses", "method": {"name": "r²SCAN without spin–orbit coupling or phonons, as the bare bands' conductivity masses, averaged over each edge's carriers at 300 K", "program": "The DFT code and BoltzTraP2 26.3.1", "known_error": "In our tests against HSE06 with spin–orbit coupling, r²SCAN's mean masses were 8% off for the electrons of 12 semiconductors and 13% off for the holes of nine, which were mostly too light."}, "notes": ["A carrier's mass is the harmonic mean over directions.", "The distance to the next band is the least at one k-point, among the states within 0.1 eV of the edge.", "Coordinates of k are in the reciprocal axes of the conventional cell.", "The remaining notes are on the crystal's structure and ground state.", "The gap in r²SCAN is typically 20 to 30% too narrow, by our tests."], "values": {"electron_mass_mₑ": 0.44, "electron_masses_by_direction_mₑ": {"in the ab plane": 0.48, "along c": 0.38}, "electron_density_of_states_mass_mₑ": 1.2, "effective_density_of_conduction_states_at_300_K_per_cm3": 3.1e+19, "conduction_bottom_at": "near k = (0.36, 0.36, 0)", "distance_to_the_next_conduction_band_eV": 0.22, "hole_mass_mₑ": 0.59, "hole_masses_by_direction_mₑ": {"in the ab plane": 0.91, "along c": 0.35}, "hole_density_of_states_mass_mₑ": 0.62, "effective_density_of_valence_states_at_300_K_per_cm3": 1.2e+19, "valence_top_at": "Γ", "distance_to_the_next_valence_band_eV": 0.48}, "structure": {"cell": {"a": 5.691, "c": 7.876}, "sites": [["K", "4a", 0, 0, 0], ["Ag", "4b", 0, 0, 0.5], ["H", "8d", 0.3844, 0.25, 0.125]], "relaxed_in": "r²SCAN", "starting_structure": "a calculated one from the Alexandria database"}, "ground_state": {"method": "r²SCAN", "program": "dft", "energy_above_hull_meV_per_atom": 38, "magnetic_order": "none"}, "run_times": {"this_property": ["r²SCAN single point with band energies, 2 runs (8 atoms, 75 k-points): 7 s (bands at 1 k-point) and 12 s (bands at 50 k-points) on 4 vCPUs (Intel Xeon).", "r²SCAN single point with band energies, 5 runs (8 atoms, 75 k-points): from 7 s (bands at 237 k-points) to 11 s (bands at 247 k-points) on 16 vCPUs (Intel Xeon), summing to 47 s.", "BoltzTraP2, band interpolation and Boltzmann transport (8 atoms, 3 bands, 731 irreducible k-points): 26 s on 4 vCPUs (AMD EPYC).", "Together these used 16 vCPU-minutes."]}}